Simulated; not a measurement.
{"formula": "ReO3", "space_group": "Pm-3m", "property": "electric field gradients and quadrupole couplings", "method": {"name": "r²SCAN", "program": "dft", "known_error": "In our tests on 74 crystals, 83 quadrupole couplings of various elements lay typically 10% from the measured ones, and within 25% four times in five, though small ones can be far off."}, "notes": ["The gradients are for atoms at rest. Vzz is the tensor's principal value of largest size. A coupling is the size of eQVzz/h, for the isotope's tabulated quadrupole moment Q (Stone, IAEA, INDC(NDS)-0833, 2021).", "Spin–orbit coupling is left out, which can move the gradients at and beside Re. In our tests it moved some heavy elements' by next to nothing, and Bi's in Bi₂Se₃ by over half."], "values": {"sites": {"Re": {"Vzz_1e21_V_per_m2": 0.0}, "O": {"Vzz_1e21_V_per_m2": 4.8, "asymmetry": 0.0, "Vzz_axis": "along ⟨100⟩ (towards a neighbouring Re)", "isotope": "17O", "quadrupole_coupling_size_MHz": 2.97, "highest_NQR_line_MHz": 0.891}}}, "structure": {"cell": {"a": 3.746}, "sites": [["Re", "1a", 0, 0, 0], ["O", "3d", 0.5, 0, 0]], "relaxed_in": "r²SCAN", "starting_structure": "a calculated one from the Materials Project"}, "ground_state": {"method": "r²SCAN", "program": "dft", "energy_above_hull_meV_per_atom": 0, "magnetic_order": "none"}, "notes_on_the_results": {"notes": ["Among the atoms of O, Vzz lies along 3 different directions.", "By Löwdin's projections, O's p orbital along the axis of Vzz holds 1.55 electrons, and the two across it 1.64 each on average. These counts move charge from anions to cations, so they compare only between sites with like neighbours, and to about 0.03 electron. In our tests an imbalance of under 0.2 electron followed the gradient poorly.", "The remaining notes are on the crystal's structure and ground state.", "The crystal's relaxation began in space group P4/mbm with 8 atoms in the primitive cell, and ended within 0.03 Å of the higher symmetry of space group Pm-3m."]}, "run_times": {"this_property": ["r²SCAN single point with electric field gradients, 2 runs (4 atoms): 6 s (8,788 k-points) and 11 s (19,652 k-points) on 4 vCPUs (AMD EPYC).", "r²SCAN single point (4 atoms, 4,000 k-points): 6 s on 4 vCPUs (AMD EPYC).", "Together these used 92 vCPU-seconds."]}}